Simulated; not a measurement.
{"material": "amorphous Ca₀.₅Sn₀.₅O₁.₀₉N₀.₂₇ on GaN", "family": "amorphous insulators on GaN and silicon carbide", "design": {"channel": "GaN", "host": "Ca", "guest": "Sn", "share": 0.5, "nitrogen": 0.2}, "what": "one periodic stack of amorphous Ca₀.₅Sn₀.₅O₁.₀₉N₀.₂₇ and GaN(0001), with two interfaces", "formula": "Ca26Ga120Sn26H18N136O63", "method": "Quenched from the melt with the learned potential PET-MAD, and partly relaxed in r²SCAN with the channel's inner planes held. The barriers use this stack's line-up, HSE06 edges for the channel, and dielectric-dependent PBE0 edges for the vibrating glass. The channel is two mirrored halves, whose backs are capped with hydrogen and face each other across a gap.", "check_against_measurements": {"summary": "Barriers for holes were compared with 18 photoemission values from three groups, mostly of simple oxides on GaN. A change of insulator within one group's values was 0.63 eV off, against 1.03 eV for predicting no change, but among the metal oxides alone it was hardly better than predicting no change. Barriers for electrons failed the same check (1.6 eV off, no better than no change), and oxynitrides, the interface's own dipole and the other properties are unchecked.", "properties": {"barrier for holes": {"bar": "missed, with an error in a change of 0.63 eV, where 0.5 was allowed and predicting no change gives 1.03", "least_change_taken_as_resolved": "0.65 eV"}}, "failed": {"barrier for electrons": "an error in a change of 1.63 eV, against a bar of 0.50 and 1.60 for predicting no change"}}, "caveats": ["By our own rule, a cell is partly crystallised if its cations' strongest Bragg peak is over half a perfect crystal's. Glassy ones have 0.15 to 0.4 of it, and some lie between.", "The hybrid's gaps of these glasses can miss those of real films by about 2 eV either way. Silica's is 9.9 eV against a measured 8.9 (Afanas'ev and Stesmans, 2000), and MgO's barriers on GaN are 2.3 eV for holes and 0.1 for electrons, against a measured 1.2 and 2.8 (Supardan and colleagues, 2019)."], "caution": "Some of these results are doubtful; see the notes after them.", "quench_ps": 13.8, "partly_crystallised": false, "strongest_bragg_peak_of_the_cations": 0.231, "barriers_ev": {"electrons": -0.475, "holes": -0.245}, "r2scan_gap_at_one_k_point_ev": 1.26, "largest_force_left_ev_angstrom": 0.097, "structure_from_learned_potential": {"lattice_angstrom": [[9.567, 5.524, 0.0], [-9.567, 5.524, 0.0], [0.0, 0.0, 50.108]], "sites_fractional": [["Ga", 0.0014, 0.4979, 0.5608], ["Ga", 0.1714, 0.8333, 0.5605], ["Ga", 0.0007, 0.9983, 0.5612], ["Ga", 0.1634, 0.3302, 0.561], ["Ga", 0.3328, 0.6676, 0.559], ["Ga", 0.3331, 0.1668, 0.5598], ["Ga", 0.5002, 0.4989, 0.5582], ["Ga", 0.6659, 0.8289, 0.5633], ["Ga", 0.4974, 0.9972, 0.5564], ["Ga", 0.669, 0.3345, 0.5634], ["Ga", 0.8337, 0.6626, 0.5582], ["Ga", 0.8325, 0.1659, 0.5612], ["N", 0.1666, 0.6663, 0.5466], ["N", 0.3316, 0.001, 0.5461], ["N", 0.1653, 0.1642, 0.5474], ["N", 0.3325, 0.4989, 0.5473], ["N", 0.5041, 0.8313, 0.5468], ["N", 0.5028, 0.3322, 0.5476], ["N", 0.6669, 0.6671, 0.547], ["N", 0.8318, 0.9967, 0.5486], ["N", 0.6669, 0.1686, 0.5478], ["N", 0.8317, 0.494, 0.5471], ["N", 0.0025, 0.8329, 0.5478], ["N", 0.9974, 0.3295, 0.547], ["Ga", 0.1662, 0.6665, 0.5082], ["Ga", 0.3322, 0.0, 0.5077], ["Ga", 0.1661, 0.1664, 0.5086], ["Ga", 0.3325, 0.4994, 0.5083], ["Ga", 0.5013, 0.8323, 0.5081], ["Ga", 0.5012, 0.3327, 0.5085], ["Ga", 0.6668, 0.6677, 0.5082], ["Ga", 0.8328, 0.9993, 0.5092], ["Ga", 0.6681, 0.1686, 0.5086], ["Ga", 0.8329, 0.498, 0.5085], ["Ga", 0.001, 0.834, 0.5086], ["Ga", 0.9996, 0.3328, 0.5086], ["N", 0.0, 0.5, 0.4953], ["N", 0.1667, 0.8333, 0.4953], ["N", 0.0, 0.0, 0.4953], ["N", 0.1667, 0.3333, 0.4953], ["N", 0.3333, 0.6667, 0.4953], ["N", 0.3333, 0.1667, 0.4953], ["N", 0.5, 0.5, 0.4953], ["N", 0.6667, 0.8333, 0.4953], ["N", 0.5, 0.0, 0.4953], ["N", 0.6667, 0.3333, 0.4953], ["N", 0.8333, 0.6667, 0.4953], ["N", 0.8333, 0.1667, 0.4953], ["Ga", 0.0, 0.5, 0.4563], ["Ga", 0.1667, 0.8333, 0.4563], ["Ga", 0.0, 0.0, 0.4563], ["Ga", 0.1667, 0.3333, 0.4563], ["Ga", 0.3333, 0.6667, 0.4563], ["Ga", 0.3333, 0.1667, 0.4563], ["Ga", 0.5, 0.5, 0.4563], ["Ga", 0.6667, 0.8333, 0.4563], ["Ga", 0.5, 0.0, 0.4563], ["Ga", 0.6667, 0.3333, 0.4563], ["Ga", 0.8333, 0.6667, 0.4563], ["Ga", 0.8333, 0.1667, 0.4563], ["N", 0.1667, 0.6667, 0.4435], ["N", 0.3333, 1.0, 0.4435], ["N", 0.1667, 0.1667, 0.4435], ["N", 0.3333, 0.5, 0.4435], ["N", 0.5, 0.8333, 0.4435], ["N", 0.5, 0.3333, 0.4435], ["N", 0.6667, 0.6667, 0.4435], ["N", 0.8333, 1.0, 0.4435], ["N", 0.6667, 0.1667, 0.4435], ["N", 0.8333, 0.5, 0.4435], ["N", 0.0, 0.8333, 0.4435], ["N", 1.0, 0.3333, 0.4435], ["Ga", 0.1667, 0.6667, 0.4044], ["Ga", 0.3333, 1.0, 0.4044], ["Ga", 0.1667, 0.1667, 0.4044], ["Ga", 0.3333, 0.5, 0.4044], ["Ga", 0.5, 0.8333, 0.4044], ["Ga", 0.5, 0.3333, 0.4044], ["Ga", 0.6667, 0.6667, 0.4044], ["Ga", 0.8333, 1.0, 0.4044], ["Ga", 0.6667, 0.1667, 0.4044], ["Ga", 0.8333, 0.5, 0.4044], ["Ga", 0.0, 0.8333, 0.4044], ["Ga", 1.0, 0.3333, 0.4044], ["N", 0.0, 0.5, 0.3917], ["N", 0.1667, 0.8333, 0.3917], ["N", 0.0, 0.0, 0.3917], ["N", 0.1667, 0.3333, 0.3917], ["N", 0.3333, 0.6667, 0.3917], ["N", 0.3333, 0.1667, 0.3917], ["N", 0.5, 0.5, 0.3917], ["N", 0.6667, 0.8333, 0.3917], ["N", 0.5, 0.0, 0.3917], ["N", 0.6667, 0.3333, 0.3917], ["N", 0.8333, 0.6667, 0.3917], ["N", 0.8333, 0.1667, 0.3917], ["Ga", 0.0, 0.5, 0.3526], ["Ga", 0.1667, 0.8333, 0.3526], ["Ga", 0.0, 0.0, 0.3526], ["Ga", 0.1667, 0.3333, 0.3526], ["Ga", 0.3333, 0.6667, 0.3526], ["Ga", 0.3333, 0.1667, 0.3526], ["Ga", 0.5, 0.5, 0.3526], ["Ga", 0.6667, 0.8333, 0.3526], ["Ga", 0.5, 0.0, 0.3526], ["Ga", 0.6667, 0.3333, 0.3526], ["Ga", 0.8333, 0.6667, 0.3526], ["Ga", 0.8333, 0.1667, 0.3526], ["N", 0.1667, 0.6667, 0.3398], ["N", 0.3333, 1.0, 0.3398], ["N", 0.1667, 0.1667, 0.3398], ["N", 0.3333, 0.5, 0.3398], ["N", 0.5, 0.8333, 0.3398], ["N", 0.5, 0.3333, 0.3398], ["N", 0.6667, 0.6667, 0.3398], ["N", 0.8333, 1.0, 0.3398], ["N", 0.6667, 0.1667, 0.3398], ["N", 0.8333, 0.5, 0.3398], ["N", 0.0, 0.8333, 0.3398], ["N", 1.0, 0.3333, 0.3398], ["H", 0.3333, 1.0, 0.3195], ["H", 0.1667, 0.1667, 0.3195], ["H", 0.3333, 0.5, 0.3195], ["H", 0.5, 0.8333, 0.3195], ["H", 0.6667, 0.6667, 0.3195], ["H", 0.6667, 0.1667, 0.3195], ["H", 0.8333, 0.5, 0.3195], ["H", 0.0, 0.8333, 0.3195], ["H", 1.0, 0.3333, 0.3195], ["Ga", 0.9998, 0.5003, 0.999], ["Ga", 0.1662, 0.8312, 0.999], ["Ga", 0.9969, 0.997, 0.9997], ["Ga", 0.1635, 0.332, 0.0007], ["Ga", 0.3305, 0.6654, 0.9997], ["Ga", 0.331, 0.1672, 0.0027], ["Ga", 0.5016, 0.5013, 0.9986], ["Ga", 0.659, 0.8321, 0.9977], ["Ga", 0.4995, 0.0012, 0.0075], ["Ga", 0.6647, 0.3334, 0.0013], ["Ga", 0.8346, 0.6669, 0.9979], ["Ga", 0.8339, 0.1636, 0.9982], ["N", 0.1659, 0.6659, 0.0127], ["N", 0.3305, 0.9977, 0.0138], ["N", 0.1617, 0.1642, 0.0133], ["N", 0.3341, 0.5002, 0.0125], ["N", 0.4954, 0.8317, 0.0133], ["N", 0.4994, 0.3353, 0.0136], ["N", 0.6678, 0.6672, 0.0116], ["N", 0.8295, 0.9962, 0.0125], ["N", 0.6679, 0.1672, 0.0132], ["N", 0.8322, 0.5009, 0.0123], ["N", 0.0002, 0.8317, 0.0124], ["N", 0.9977, 0.3338, 0.0128], ["Ga", 0.1665, 0.6664, 0.0514], ["Ga", 0.3309, 0.9989, 0.0529], ["Ga", 0.1648, 0.1661, 0.052], ["Ga", 0.3339, 0.4999, 0.0514], ["Ga", 0.5, 0.8309, 0.0525], ["Ga", 0.5005, 0.3348, 0.0521], ["Ga", 0.6675, 0.6668, 0.0507], ["Ga", 0.8327, 0.9994, 0.0511], ["Ga", 0.6694, 0.1687, 0.0525], ["Ga", 0.8342, 0.5015, 0.0513], ["Ga", 0.9995, 0.8328, 0.0512], ["Ga", 0.9996, 0.3337, 0.0514], ["N", 0.0, 0.5, 0.0646], ["N", 0.1667, 0.8333, 0.0646], ["N", 0.0, 0.0, 0.0646], ["N", 0.1667, 0.3333, 0.0646], ["N", 0.3333, 0.6667, 0.0646], ["N", 0.3333, 0.1667, 0.0646], ["N", 0.5, 0.5, 0.0646], ["N", 0.6667, 0.8333, 0.0646], ["N", 0.5, 0.0, 0.0646], ["N", 0.6667, 0.3333, 0.0646], ["N", 0.8333, 0.6667, 0.0646], ["N", 0.8333, 0.1667, 0.0646], ["Ga", 0.0, 0.5, 0.1037], ["Ga", 0.1667, 0.8333, 0.1037], ["Ga", 0.0, 0.0, 0.1037], ["Ga", 0.1667, 0.3333, 0.1037], ["Ga", 0.3333, 0.6667, 0.1037], ["Ga", 0.3333, 0.1667, 0.1037], ["Ga", 0.5, 0.5, 0.1037], ["Ga", 0.6667, 0.8333, 0.1037], ["Ga", 0.5, 0.0, 0.1037], ["Ga", 0.6667, 0.3333, 0.1037], ["Ga", 0.8333, 0.6667, 0.1037], ["Ga", 0.8333, 0.1667, 0.1037], ["N", 0.1667, 0.6667, 0.1164], ["N", 0.3333, 1.0, 0.1164], ["N", 0.1667, 0.1667, 0.1164], ["N", 0.3333, 0.5, 0.1164], ["N", 0.5, 0.8333, 0.1164], ["N", 0.5, 0.3333, 0.1164], ["N", 0.6667, 0.6667, 0.1164], ["N", 0.8333, 1.0, 0.1164], ["N", 0.6667, 0.1667, 0.1164], ["N", 0.8333, 0.5, 0.1164], ["N", 0.0, 0.8333, 0.1164], ["N", 1.0, 0.3333, 0.1164], ["Ga", 0.1667, 0.6667, 0.1555], ["Ga", 0.3333, 1.0, 0.1555], ["Ga", 0.1667, 0.1667, 0.1555], ["Ga", 0.3333, 0.5, 0.1555], ["Ga", 0.5, 0.8333, 0.1555], ["Ga", 0.5, 0.3333, 0.1555], ["Ga", 0.6667, 0.6667, 0.1555], ["Ga", 0.8333, 1.0, 0.1555], ["Ga", 0.6667, 0.1667, 0.1555], ["Ga", 0.8333, 0.5, 0.1555], ["Ga", 0.0, 0.8333, 0.1555], ["Ga", 1.0, 0.3333, 0.1555], ["N", 0.0, 0.5, 0.1683], ["N", 0.1667, 0.8333, 0.1683], ["N", 0.0, 0.0, 0.1683], ["N", 0.1667, 0.3333, 0.1683], ["N", 0.3333, 0.6667, 0.1683], ["N", 0.3333, 0.1667, 0.1683], ["N", 0.5, 0.5, 0.1683], ["N", 0.6667, 0.8333, 0.1683], ["N", 0.5, 0.0, 0.1683], ["N", 0.6667, 0.3333, 0.1683], ["N", 0.8333, 0.6667, 0.1683], ["N", 0.8333, 0.1667, 0.1683], ["Ga", 0.0, 0.5, 0.2073], ["Ga", 0.1667, 0.8333, 0.2073], ["Ga", 0.0, 0.0, 0.2073], ["Ga", 0.1667, 0.3333, 0.2073], ["Ga", 0.3333, 0.6667, 0.2073], ["Ga", 0.3333, 0.1667, 0.2073], ["Ga", 0.5, 0.5, 0.2073], ["Ga", 0.6667, 0.8333, 0.2073], ["Ga", 0.5, 0.0, 0.2073], ["Ga", 0.6667, 0.3333, 0.2073], ["Ga", 0.8333, 0.6667, 0.2073], ["Ga", 0.8333, 0.1667, 0.2073], ["N", 0.1667, 0.6667, 0.2201], ["N", 0.3333, 1.0, 0.2201], ["N", 0.1667, 0.1667, 0.2201], ["N", 0.3333, 0.5, 0.2201], ["N", 0.5, 0.8333, 0.2201], ["N", 0.5, 0.3333, 0.2201], ["N", 0.6667, 0.6667, 0.2201], ["N", 0.8333, 1.0, 0.2201], ["N", 0.6667, 0.1667, 0.2201], ["N", 0.8333, 0.5, 0.2201], ["N", 0.0, 0.8333, 0.2201], ["N", 1.0, 0.3333, 0.2201], ["H", 0.3333, 1.0, 0.2405], ["H", 0.1667, 0.1667, 0.2405], ["H", 0.3333, 0.5, 0.2405], ["H", 0.5, 0.8333, 0.2405], ["H", 0.6667, 0.6667, 0.2405], ["H", 0.6667, 0.1667, 0.2405], ["H", 0.8333, 0.5, 0.2405], ["H", 0.0, 0.8333, 0.2405], ["H", 1.0, 0.3333, 0.2405], ["O", 0.3948, 0.2163, 0.652], ["O", 0.1402, 0.4925, 0.6991], ["O", 0.2111, 0.8184, 0.6467], ["O", 0.333, 0.6609, 0.9626], ["Ca", 0.8167, 0.3257, 0.9394], ["O", 0.8442, 0.7043, 0.6476], ["O", 0.8255, 0.9387, 0.9126], ["O", 0.7134, 0.2537, 0.8687], ["N", 0.5227, 0.9887, 0.6445], ["O", 0.0804, 0.5342, 0.8644], ["O", 0.8881, 0.0693, 0.8549], ["Sn", 0.391, 0.3283, 0.8236], ["Ca", 0.9277, 0.9138, 0.7584], ["O", 0.9203, 0.5214, 0.9108], ["Ca", 0.7717, 0.4627, 0.6647], ["N", 0.5706, 0.0138, 0.7078], ["Ca", 0.2942, 0.6128, 0.7777], ["Sn", 0.6999, 0.6615, 0.6182], ["O", 0.831, 0.4552, 0.8227], ["Ca", 0.4573, 0.8342, 0.9276], ["O", 0.2957, 0.7418, 0.8154], ["Ca", 0.3516, 0.0021, 0.6757], ["Sn", 0.4858, 0.3274, 0.618], ["O", 0.7459, 0.7123, 0.8261], ["Ca", 0.7691, 0.0924, 0.8886], ["O", 0.1769, 0.3717, 0.7576], ["O", 0.3972, 0.7452, 0.8695], ["O", 0.7405, 0.2308, 0.6754], ["N", 0.0053, 0.7521, 0.7865], ["O", 0.4, 0.8546, 0.7632], ["O", 0.9962, 0.2939, 0.8072], ["O", 0.201, 0.6707, 0.9176], ["O", 0.1639, 0.9746, 0.7509], ["O", 0.8834, 0.773, 0.7208], ["N", 0.6309, 0.8245, 0.9608], ["N", 0.2451, 0.7962, 0.7031], ["O", 0.6496, 0.808, 0.6836], ["Ca", 0.1951, 0.0171, 0.9356], ["Sn", 0.9495, 0.8051, 0.8208], ["Sn", 0.6224, 0.6222, 0.7947], ["Sn", 0.5814, 0.2842, 0.7756], ["Sn", 0.2469, 0.2378, 0.675], ["N", 0.8647, 0.0616, 0.6567], ["O", 0.1313, 0.1277, 0.9026], ["Ca", 0.6515, 0.9712, 0.7757], ["N", 0.6553, 0.3197, 0.6045], ["O", 0.3319, 0.1773, 0.5968], ["O", 0.8268, 0.6394, 0.5942], ["O", 0.3427, 0.6802, 0.5957], ["Sn", 0.89, 0.5407, 0.7878], ["Sn", 0.6805, 0.2364, 0.7144], ["O", 0.9928, 0.9871, 0.9624], ["O", 0.6502, 0.3202, 0.9646], ["O", 0.1479, 0.0302, 0.6712], ["O", 0.9991, 0.5161, 0.6559], ["Sn", 0.298, 0.2804, 0.8847], ["Ca", 0.326, 0.5017, 0.618], ["Ca", 0.8968, 0.8739, 0.6798], ["Ca", 0.2807, 0.1913, 0.7465], ["Ca", 0.6795, 0.588, 0.7281], ["Ca", 0.1762, 0.0088, 0.6231], ["Sn", 0.0852, 0.479, 0.9011], ["O", 0.8859, 0.0853, 0.768], ["O", 0.5145, 0.2108, 0.7388], ["O", 0.2666, 0.4443, 0.9079], ["Ca", 0.9692, 0.2785, 0.6854], ["N", 0.2182, 0.3045, 0.847], ["O", 0.8417, 0.173, 0.9628], ["O", 0.7331, 0.2355, 0.7798], ["O", 0.8551, 0.6889, 0.9595], ["Ca", 0.2674, 0.5493, 0.8422], ["O", 0.4814, 0.9871, 0.5928], ["O", 0.336, 0.158, 0.9669], ["N", 0.6729, 0.8182, 0.6031], ["O", 0.5647, 0.5033, 0.644], ["O", 0.1971, 0.3558, 0.6542], ["Ca", 0.2619, 0.9348, 0.7865], ["Ca", 0.8458, 0.5057, 0.8652], ["Ca", 0.9673, 0.9324, 0.8824], ["O", 0.1667, 0.3347, 0.9638], ["O", 0.193, 0.8427, 0.5972], ["Ca", 0.0051, 0.6644, 0.6197], ["O", 0.5524, 0.0418, 0.9064], ["Sn", 0.4151, 0.8305, 0.7243], ["N", 0.693, 0.5008, 0.7732], ["O", 0.9893, 0.5139, 0.9628], ["O", 0.6823, 0.777, 0.7693], ["O", 0.0064, 0.501, 0.5964], ["Sn", 0.6359, 0.1328, 0.6151], ["O", 0.0211, 0.4983, 0.7679], ["O", 0.7241, 0.4341, 0.7076], ["O", 0.6068, 0.9998, 0.8192], ["O", 0.949, 0.2838, 0.9087], ["O", 0.137, 0.2275, 0.7093], ["N", 0.4949, 0.4881, 0.9599], ["Sn", 0.1813, 0.6513, 0.673], ["Sn", 0.8404, 0.0001, 0.6174], ["Sn", 0.3267, 0.4955, 0.9467], ["O", 0.4, 0.4116, 0.7018], ["Sn", 0.8034, 0.837, 0.9463], ["O", 0.16, 0.3336, 0.5966], ["Ca", 0.0065, 0.3469, 0.622], ["O", 0.3417, 0.6681, 0.6502], ["N", 0.8167, 0.1541, 0.5997], ["Ca", 0.7763, 0.2294, 0.826], ["Sn", 0.0359, 0.1664, 0.8287], ["O", 0.0567, 0.8266, 0.9118], ["N", 0.4136, 0.218, 0.9117], ["Sn", 0.36, 0.8287, 0.6199], ["O", 0.5103, 0.4978, 0.5957], ["Ca", 0.0047, 0.1664, 0.937], ["Ca", 0.4803, 0.6058, 0.6736], ["Sn", 0.9553, 0.2869, 0.7648], ["Sn", 0.2506, 0.438, 0.7209], ["N", 0.3914, 0.1999, 0.7932], ["Ca", 0.1815, 0.7793, 0.8773], ["O", 0.1768, 0.8348, 0.9625], ["O", 0.372, 0.9924, 0.8587], ["Sn", 0.4892, 0.3128, 0.9465], ["O", 0.9915, 0.7688, 0.8568], ["N", 0.47, 0.3151, 0.8607], ["O", 0.9982, 0.9932, 0.599], ["O", 0.8677, 0.2665, 0.7275], ["N", 0.424, 0.5195, 0.8082], ["O", 0.3983, 0.6373, 0.732], ["Ca", 0.0678, 0.7616, 0.7332], ["Sn", 0.0314, 0.6792, 0.9387], ["Sn", 0.4436, 0.8774, 0.84], ["Sn", 0.5132, 0.1656, 0.8809], ["Sn", 0.6647, 0.9929, 0.6729], ["O", 0.0587, 0.0114, 0.8135]]}, "structure_after_r2scan": {"lattice_angstrom": [[9.567, 5.524, 0.0], [-9.567, 5.524, 0.0], [0.0, 0.0, 50.108]], "sites_fractional": [["Ga", 0.0014, 0.4996, 0.5607], ["Ga", 0.1707, 0.8346, 0.5603], ["Ga", 0.0003, 0.9999, 0.561], ["Ga", 0.1642, 0.3321, 0.561], ["Ga", 0.3328, 0.6691, 0.5592], ["Ga", 0.333, 0.1678, 0.5594], ["Ga", 0.4996, 0.5002, 0.5581], ["Ga", 0.6661, 0.8303, 0.5629], ["Ga", 0.4971, 0.9982, 0.5562], ["Ga", 0.668, 0.3358, 0.5629], ["Ga", 0.8328, 0.6637, 0.5584], ["Ga", 0.8318, 0.1671, 0.5606], ["N", 0.1668, 0.6678, 0.5467], ["N", 0.3315, 0.0018, 0.546], ["N", 0.1651, 0.1656, 0.5474], ["N", 0.3325, 0.5007, 0.5473], ["N", 0.5039, 0.8327, 0.5469], ["N", 0.5025, 0.3337, 0.5475], ["N", 0.6666, 0.6681, 0.5471], ["N", 0.8317, 0.998, 0.5485], ["N", 0.6662, 0.1698, 0.5476], ["N", 0.8317, 0.4959, 0.5472], ["N", 0.0017, 0.834, 0.5479], ["N", 0.9979, 0.3312, 0.5471], ["Ga", 0.1663, 0.6667, 0.5082], ["Ga", 0.3321, 0.0001, 0.5076], ["Ga", 0.166, 0.1666, 0.5085], ["Ga", 0.3324, 0.4998, 0.5083], ["Ga", 0.5012, 0.8324, 0.5081], ["Ga", 0.5012, 0.3331, 0.5084], ["Ga", 0.6668, 0.6678, 0.5082], ["Ga", 0.8328, 0.9995, 0.509], ["Ga", 0.6678, 0.1687, 0.5084], ["Ga", 0.8329, 0.4984, 0.5085], ["Ga", 0.0008, 0.8341, 0.5086], ["Ga", 0.9998, 0.3332, 0.5086], ["N", 0.0, 0.5, 0.4953], ["N", 0.1667, 0.8333, 0.4953], ["N", 0.0, 0.0, 0.4953], ["N", 0.1667, 0.3333, 0.4953], ["N", 0.3333, 0.6667, 0.4953], ["N", 0.3333, 0.1667, 0.4953], ["N", 0.5, 0.5, 0.4953], ["N", 0.6667, 0.8333, 0.4953], ["N", 0.5, 0.0, 0.4953], ["N", 0.6667, 0.3333, 0.4953], ["N", 0.8333, 0.6667, 0.4953], ["N", 0.8333, 0.1667, 0.4953], ["Ga", 0.0, 0.5, 0.4563], ["Ga", 0.1667, 0.8333, 0.4563], ["Ga", 0.0, 0.0, 0.4563], ["Ga", 0.1667, 0.3333, 0.4563], ["Ga", 0.3333, 0.6667, 0.4563], ["Ga", 0.3333, 0.1667, 0.4563], ["Ga", 0.5, 0.5, 0.4563], ["Ga", 0.6667, 0.8333, 0.4563], ["Ga", 0.5, 0.0, 0.4563], ["Ga", 0.6667, 0.3333, 0.4563], ["Ga", 0.8333, 0.6667, 0.4563], ["Ga", 0.8333, 0.1667, 0.4563], ["N", 0.1667, 0.6667, 0.4435], ["N", 0.3333, 1.0, 0.4435], ["N", 0.1667, 0.1667, 0.4435], ["N", 0.3333, 0.5, 0.4435], ["N", 0.5, 0.8333, 0.4435], ["N", 0.5, 0.3333, 0.4435], ["N", 0.6667, 0.6667, 0.4435], ["N", 0.8333, 1.0, 0.4435], ["N", 0.6667, 0.1667, 0.4435], ["N", 0.8333, 0.5, 0.4435], ["N", 0.0, 0.8333, 0.4435], ["N", 1.0, 0.3333, 0.4435], ["Ga", 0.1667, 0.6667, 0.4044], ["Ga", 0.3333, 1.0, 0.4044], ["Ga", 0.1667, 0.1667, 0.4044], ["Ga", 0.3333, 0.5, 0.4044], ["Ga", 0.5, 0.8333, 0.4044], ["Ga", 0.5, 0.3333, 0.4044], ["Ga", 0.6667, 0.6667, 0.4044], ["Ga", 0.8333, 1.0, 0.4044], ["Ga", 0.6667, 0.1667, 0.4044], ["Ga", 0.8333, 0.5, 0.4044], ["Ga", 0.0, 0.8333, 0.4044], ["Ga", 1.0, 0.3333, 0.4044], ["N", 0.0, 0.5, 0.3917], ["N", 0.1667, 0.8333, 0.3917], ["N", 0.0, 0.0, 0.3917], ["N", 0.1667, 0.3333, 0.3917], ["N", 0.3333, 0.6667, 0.3917], ["N", 0.3333, 0.1667, 0.3917], ["N", 0.5, 0.5, 0.3917], ["N", 0.6667, 0.8333, 0.3917], ["N", 0.5, 0.0, 0.3917], ["N", 0.6667, 0.3333, 0.3917], ["N", 0.8333, 0.6667, 0.3917], ["N", 0.8333, 0.1667, 0.3917], ["Ga", 0.0, 0.5, 0.3526], ["Ga", 0.1667, 0.8333, 0.3526], ["Ga", 0.0, 0.0, 0.3526], ["Ga", 0.1667, 0.3333, 0.3526], ["Ga", 0.3333, 0.6667, 0.3526], ["Ga", 0.3333, 0.1667, 0.3526], ["Ga", 0.5, 0.5, 0.3526], ["Ga", 0.6667, 0.8333, 0.3526], ["Ga", 0.5, 0.0, 0.3526], ["Ga", 0.6667, 0.3333, 0.3526], ["Ga", 0.8333, 0.6667, 0.3526], ["Ga", 0.8333, 0.1667, 0.3526], ["N", 0.1667, 0.6667, 0.3398], ["N", 0.3333, 1.0, 0.3398], ["N", 0.1667, 0.1667, 0.3398], ["N", 0.3333, 0.5, 0.3398], ["N", 0.5, 0.8333, 0.3398], ["N", 0.5, 0.3333, 0.3398], ["N", 0.6667, 0.6667, 0.3398], ["N", 0.8333, 1.0, 0.3398], ["N", 0.6667, 0.1667, 0.3398], ["N", 0.8333, 0.5, 0.3398], ["N", 0.0, 0.8333, 0.3398], ["N", 1.0, 0.3333, 0.3398], ["H", 0.3333, 1.0, 0.3195], ["H", 0.1667, 0.1667, 0.3195], ["H", 0.3333, 0.5, 0.3195], ["H", 0.5, 0.8333, 0.3195], ["H", 0.6667, 0.6667, 0.3195], ["H", 0.6667, 0.1667, 0.3195], ["H", 0.8333, 0.5, 0.3195], ["H", 0.0, 0.8333, 0.3195], ["H", 1.0, 0.3333, 0.3195], ["Ga", 0.0012, 0.501, 0.9987], ["Ga", 0.1674, 0.8319, 0.9991], ["Ga", 0.999, 0.9982, 0.9998], ["Ga", 0.1654, 0.3335, 0.0005], ["Ga", 0.3318, 0.6665, 0.9994], ["Ga", 0.3323, 0.1673, 0.0028], ["Ga", 0.5033, 0.5017, 0.9987], ["Ga", 0.6598, 0.8318, 0.9972], ["Ga", 0.5005, 0.0014, 0.0071], ["Ga", 0.6667, 0.3337, 0.0012], ["Ga", 0.8362, 0.6678, 0.9978], ["Ga", 0.8358, 0.1645, 0.9979], ["N", 0.1671, 0.6664, 0.0125], ["N", 0.3315, 0.9981, 0.0137], ["N", 0.1635, 0.1657, 0.0131], ["N", 0.3358, 0.5012, 0.0123], ["N", 0.4969, 0.8322, 0.013], ["N", 0.5011, 0.3354, 0.0135], ["N", 0.6694, 0.6677, 0.0115], ["N", 0.8308, 0.9968, 0.0122], ["N", 0.6695, 0.1675, 0.013], ["N", 0.834, 0.5019, 0.0121], ["N", 0.0013, 0.8323, 0.0123], ["N", 0.9995, 0.3347, 0.0125], ["Ga", 0.1665, 0.6663, 0.0514], ["Ga", 0.3311, 0.9989, 0.0528], ["Ga", 0.1649, 0.1664, 0.052], ["Ga", 0.3339, 0.5, 0.0514], ["Ga", 0.5, 0.831, 0.0524], ["Ga", 0.5007, 0.3349, 0.0521], ["Ga", 0.6678, 0.667, 0.0507], ["Ga", 0.8328, 0.9995, 0.051], ["Ga", 0.6695, 0.1686, 0.0524], ["Ga", 0.8344, 0.5017, 0.0513], ["Ga", 0.9996, 0.8329, 0.0513], ["Ga", 0.9998, 0.3338, 0.0513], ["N", 0.0, 0.5, 0.0646], ["N", 0.1667, 0.8333, 0.0646], ["N", 0.0, 0.0, 0.0646], ["N", 0.1667, 0.3333, 0.0646], ["N", 0.3333, 0.6667, 0.0646], ["N", 0.3333, 0.1667, 0.0646], ["N", 0.5, 0.5, 0.0646], ["N", 0.6667, 0.8333, 0.0646], ["N", 0.5, 0.0, 0.0646], ["N", 0.6667, 0.3333, 0.0646], ["N", 0.8333, 0.6667, 0.0646], ["N", 0.8333, 0.1667, 0.0646], ["Ga", 0.0, 0.5, 0.1037], ["Ga", 0.1667, 0.8333, 0.1037], ["Ga", 0.0, 0.0, 0.1037], ["Ga", 0.1667, 0.3333, 0.1037], ["Ga", 0.3333, 0.6667, 0.1037], ["Ga", 0.3333, 0.1667, 0.1037], ["Ga", 0.5, 0.5, 0.1037], ["Ga", 0.6667, 0.8333, 0.1037], ["Ga", 0.5, 0.0, 0.1037], ["Ga", 0.6667, 0.3333, 0.1037], ["Ga", 0.8333, 0.6667, 0.1037], ["Ga", 0.8333, 0.1667, 0.1037], ["N", 0.1667, 0.6667, 0.1164], ["N", 0.3333, 1.0, 0.1164], ["N", 0.1667, 0.1667, 0.1164], ["N", 0.3333, 0.5, 0.1164], ["N", 0.5, 0.8333, 0.1164], ["N", 0.5, 0.3333, 0.1164], ["N", 0.6667, 0.6667, 0.1164], ["N", 0.8333, 1.0, 0.1164], ["N", 0.6667, 0.1667, 0.1164], ["N", 0.8333, 0.5, 0.1164], ["N", 0.0, 0.8333, 0.1164], ["N", 1.0, 0.3333, 0.1164], ["Ga", 0.1667, 0.6667, 0.1555], ["Ga", 0.3333, 1.0, 0.1555], ["Ga", 0.1667, 0.1667, 0.1555], ["Ga", 0.3333, 0.5, 0.1555], ["Ga", 0.5, 0.8333, 0.1555], ["Ga", 0.5, 0.3333, 0.1555], ["Ga", 0.6667, 0.6667, 0.1555], ["Ga", 0.8333, 1.0, 0.1555], ["Ga", 0.6667, 0.1667, 0.1555], ["Ga", 0.8333, 0.5, 0.1555], ["Ga", 0.0, 0.8333, 0.1555], ["Ga", 1.0, 0.3333, 0.1555], ["N", 0.0, 0.5, 0.1683], ["N", 0.1667, 0.8333, 0.1683], ["N", 0.0, 0.0, 0.1683], ["N", 0.1667, 0.3333, 0.1683], ["N", 0.3333, 0.6667, 0.1683], ["N", 0.3333, 0.1667, 0.1683], ["N", 0.5, 0.5, 0.1683], ["N", 0.6667, 0.8333, 0.1683], ["N", 0.5, 0.0, 0.1683], ["N", 0.6667, 0.3333, 0.1683], ["N", 0.8333, 0.6667, 0.1683], ["N", 0.8333, 0.1667, 0.1683], ["Ga", 0.0, 0.5, 0.2073], ["Ga", 0.1667, 0.8333, 0.2073], ["Ga", 0.0, 0.0, 0.2073], ["Ga", 0.1667, 0.3333, 0.2073], ["Ga", 0.3333, 0.6667, 0.2073], ["Ga", 0.3333, 0.1667, 0.2073], ["Ga", 0.5, 0.5, 0.2073], ["Ga", 0.6667, 0.8333, 0.2073], ["Ga", 0.5, 0.0, 0.2073], ["Ga", 0.6667, 0.3333, 0.2073], ["Ga", 0.8333, 0.6667, 0.2073], ["Ga", 0.8333, 0.1667, 0.2073], ["N", 0.1667, 0.6667, 0.2201], ["N", 0.3333, 1.0, 0.2201], ["N", 0.1667, 0.1667, 0.2201], ["N", 0.3333, 0.5, 0.2201], ["N", 0.5, 0.8333, 0.2201], ["N", 0.5, 0.3333, 0.2201], ["N", 0.6667, 0.6667, 0.2201], ["N", 0.8333, 1.0, 0.2201], ["N", 0.6667, 0.1667, 0.2201], ["N", 0.8333, 0.5, 0.2201], ["N", 0.0, 0.8333, 0.2201], ["N", 1.0, 0.3333, 0.2201], ["H", 0.3333, 1.0, 0.2405], ["H", 0.1667, 0.1667, 0.2405], ["H", 0.3333, 0.5, 0.2405], ["H", 0.5, 0.8333, 0.2405], ["H", 0.6667, 0.6667, 0.2405], ["H", 0.6667, 0.1667, 0.2405], ["H", 0.8333, 0.5, 0.2405], ["H", 0.0, 0.8333, 0.2405], ["H", 1.0, 0.3333, 0.2405], ["O", 0.3827, 0.218, 0.651], ["O", 0.1358, 0.5034, 0.7001], ["O", 0.2111, 0.8243, 0.6466], ["O", 0.3375, 0.6643, 0.9622], ["Ca", 0.8192, 0.3254, 0.9388], ["O", 0.8422, 0.7094, 0.6481], ["O", 0.831, 0.9394, 0.9127], ["O", 0.7226, 0.2589, 0.8679], ["N", 0.5214, 0.9943, 0.6444], ["O", 0.0983, 0.5429, 0.8647], ["O", 0.8981, 0.0646, 0.8553], ["Sn", 0.399, 0.3323, 0.8241], ["Ca", 0.9395, 0.9291, 0.7582], ["O", 0.9273, 0.5241, 0.9103], ["Ca", 0.7701, 0.4727, 0.6652], ["N", 0.5746, 0.0213, 0.7083], ["Ca", 0.2836, 0.6102, 0.7805], ["Sn", 0.6972, 0.6643, 0.6187], ["O", 0.8362, 0.4617, 0.8225], ["Ca", 0.4698, 0.8358, 0.9253], ["O", 0.3096, 0.7411, 0.8185], ["Ca", 0.3506, 0.0092, 0.6753], ["Sn", 0.4844, 0.3304, 0.6178], ["O", 0.7582, 0.7275, 0.825], ["Ca", 0.7794, 0.0967, 0.8882], ["O", 0.1806, 0.3824, 0.7571], ["O", 0.4258, 0.7632, 0.8724], ["O", 0.7361, 0.2406, 0.6752], ["N", 0.0168, 0.7622, 0.786], ["O", 0.3949, 0.8437, 0.7625], ["O", 0.9917, 0.2865, 0.8066], ["O", 0.2084, 0.6754, 0.9174], ["O", 0.1739, 0.9888, 0.7502], ["O", 0.8929, 0.7877, 0.721], ["N", 0.6328, 0.8235, 0.9602], ["N", 0.2484, 0.8058, 0.7027], ["O", 0.6546, 0.8174, 0.6827], ["Ca", 0.1994, 0.0177, 0.9358], ["Sn", 0.9616, 0.8185, 0.8202], ["Sn", 0.6298, 0.6292, 0.7948], ["Sn", 0.5876, 0.2947, 0.7752], ["Sn", 0.2363, 0.2395, 0.6747], ["N", 0.865, 0.0731, 0.656], ["O", 0.138, 0.1294, 0.9025], ["Ca", 0.6515, 0.9706, 0.7747], ["N", 0.6534, 0.3223, 0.604], ["O", 0.3328, 0.1786, 0.5963], ["O", 0.8246, 0.6427, 0.5946], ["O", 0.3419, 0.6832, 0.596], ["Sn", 0.8973, 0.5513, 0.788], ["Sn", 0.6795, 0.246, 0.7143], ["O", 0.9979, 0.9905, 0.9624], ["O", 0.6541, 0.3204, 0.9643], ["O", 0.1438, 0.0326, 0.6713], ["O", 0.9982, 0.5227, 0.6563], ["Sn", 0.3058, 0.2829, 0.8852], ["Ca", 0.3288, 0.508, 0.6191], ["Ca", 0.8979, 0.8841, 0.6799], ["Ca", 0.293, 0.2057, 0.7442], ["Ca", 0.6885, 0.6096, 0.7292], ["Ca", 0.1763, 0.0141, 0.6231], ["Sn", 0.093, 0.4837, 0.9016], ["O", 0.8813, 0.0891, 0.7649], ["O", 0.5153, 0.2166, 0.7389], ["O", 0.2769, 0.4495, 0.9074], ["Ca", 0.967, 0.2935, 0.6845], ["N", 0.2262, 0.3081, 0.8471], ["O", 0.8462, 0.1748, 0.9624], ["O", 0.732, 0.237, 0.7791], ["O", 0.8588, 0.6905, 0.9591], ["Ca", 0.297, 0.562, 0.8464], ["O", 0.4834, 0.99, 0.5928], ["O", 0.3394, 0.1581, 0.9669], ["N", 0.6733, 0.821, 0.6028], ["O", 0.5595, 0.5072, 0.6444], ["O", 0.1874, 0.3599, 0.6544], ["Ca", 0.2708, 0.9493, 0.7853], ["Ca", 0.8616, 0.5119, 0.865], ["Ca", 0.9728, 0.9321, 0.8829], ["O", 0.1717, 0.3384, 0.9634], ["O", 0.192, 0.8461, 0.5971], ["Ca", 0.0037, 0.6676, 0.6197], ["O", 0.5666, 0.0512, 0.9063], ["Sn", 0.4179, 0.833, 0.7231], ["N", 0.7018, 0.5102, 0.773], ["O", 0.9927, 0.5137, 0.9623], ["O", 0.6861, 0.7772, 0.7678], ["O", 0.0062, 0.505, 0.5964], ["Sn", 0.6368, 0.1374, 0.615], ["O", 0.0249, 0.5019, 0.7693], ["O", 0.7176, 0.4432, 0.708], ["O", 0.6152, 0.0025, 0.8188], ["O", 0.9575, 0.2876, 0.9081], ["O", 0.1225, 0.2315, 0.7083], ["N", 0.5001, 0.4898, 0.9598], ["Sn", 0.1817, 0.6592, 0.673], ["Sn", 0.8384, 0.0031, 0.6173], ["Sn", 0.3335, 0.4997, 0.9468], ["O", 0.3878, 0.3981, 0.7017], ["Sn", 0.8087, 0.8406, 0.9467], ["O", 0.1645, 0.3403, 0.5968], ["Ca", 0.0068, 0.3489, 0.6216], ["O", 0.3428, 0.6739, 0.6511], ["N", 0.8162, 0.1567, 0.5992], ["Ca", 0.7773, 0.234, 0.8249], ["Sn", 0.0425, 0.1726, 0.8293], ["O", 0.0628, 0.8273, 0.9113], ["N", 0.4226, 0.2226, 0.9116], ["Sn", 0.3591, 0.8336, 0.6197], ["O", 0.5086, 0.5, 0.5957], ["Ca", 0.0103, 0.1692, 0.937], ["Ca", 0.4796, 0.6117, 0.6762], ["Sn", 0.9539, 0.2909, 0.764], ["Sn", 0.2456, 0.4407, 0.7198], ["N", 0.3979, 0.2078, 0.7928], ["Ca", 0.1912, 0.7862, 0.8774], ["O", 0.1786, 0.8357, 0.9626], ["O", 0.383, 0.9986, 0.8589], ["Sn", 0.4924, 0.3135, 0.9469], ["O", 0.0057, 0.7788, 0.8557], ["N", 0.4774, 0.3188, 0.8608], ["O", 0.9982, 0.9988, 0.599], ["O", 0.8687, 0.2848, 0.7273], ["N", 0.4327, 0.524, 0.8087], ["O", 0.4133, 0.6429, 0.7241], ["Ca", 0.0767, 0.7747, 0.733], ["Sn", 0.0359, 0.6807, 0.9387], ["Sn", 0.459, 0.8852, 0.8414], ["Sn", 0.5239, 0.1734, 0.881], ["Sn", 0.6651, 0.0013, 0.6727], ["O", 0.062, 0.022, 0.8109]]}, "definitions": "The barrier for holes is the channel's valence edge less the insulator's, and that for electrons is the insulator's conduction edge less the channel's. By our own rule, the glass's valence edge passes over one filled level for every 20 anions, which in oxides usually puts it 0.2 to 0.7 eV under the highest, and with nitrogen can put it further. Its conduction edge passes over up to as many empty levels that are spread over fewer than ten atoms.", "notes_on_the_results": {"known_limit": "Against 12 measured cases on GaN and SiC, ten of this method's conduction edges were within about 0.8 eV, as often high as low. MgO's was about 3 eV too low, and that of an oxide of Al and Ti 1.5 eV too high. So a change in the barrier for electrons between insulators was no better than predicting none. "}, "run_times": ["r²SCAN and HSE06 on the channel's crystal (4 atoms): 11 s on 16 vCPUs (Intel Xeon).", "melt, quench and vibrations of the glass with PET-MAD, 6 runs (113 atoms): 932 to 2,906 s each on 4 vCPUs (AMD EPYC, Intel Xeon).", "r²SCAN relaxation of the glass in the DFT code, 5 runs (113 atoms): 173 to 2,015 s each on 16 vCPUs (Intel Xeon).", "levels of the glass in the DFT code, once with HSE06 and twice with dielectric-dependent PBE0, 4 runs (113 atoms): 506 to 1,066 s each on 16 vCPUs (Intel Xeon).", "r²SCAN relaxation of the glass in the DFT code, with no result: 628 s on 16 vCPUs (Intel Xeon).", "melt and quench of the insulator on the channel with PET-MAD, 10 runs (299 atoms): 781 to 2,345 s each on 16 vCPUs (AMD EPYC, Intel Xeon).", "r²SCAN relaxation of the stack in the DFT code, 10 runs (389 atoms): 481 to 2,051 s each on 16 vCPUs (Intel Xeon)."]}